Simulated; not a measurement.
{"formula": "FeIr3", "space_group": "Cmmm", "property": "Bader charges", "method": {"name": "r²SCAN, with Bader's analysis of the density", "program": "our DFT code", "known_error": "In our tests on over 100 crystals, our DFT code's and VASP's mean charges of an element differed by 0.01 e in the median, and by about 0.3 e at most, in perchlorates, where our DFT code's match a calculation with all the electrons."}, "notes": ["Sites are numbered by element in the order of the structure's list, and are given only where an element's atoms differ by 0.05 e or more.", "A Bader charge is not an oxidation state: in a salt it's usually smaller, and in an alloy it also counts how the atoms share the space.", "Our own script averages the atoms' charges, and gives any maximum of the density on a bond between two like atoms of a non-metal or metalloid to those atoms.", "Electrons between the atoms, as in an electride, count as an atom's unless the density has a maximum there.", "The values leave out spin–orbit coupling.", "The remaining notes are on the crystal's structure and ground state.", "r²SCAN puts the magnetic metals Cr, Fe and Co too low in energy beside many of their compounds, so one that has been made can seem unstable, most of all where that element is among its competing phases.", "r²SCAN can give a metal moments that are too large, or that the real one lacks, and can choose the wrong order."], "values": {"mean_charges_e": {"Fe": 0.84, "Ir": -0.28}, "charges_of_unlike_sites_e": {"Ir1": -0.16, "Ir2": -0.34}, "mean_basin_volumes_Å3": {"Fe": 9.5, "Ir": 15.3}}, "structure": {"cell": {"a": 5.424, "b": 7.513, "c": 2.713}, "sites": [["Fe", "2a", 0, 0, 0], ["Ir", "2b", 0.5, 0, 0], ["Ir", "4f", 0.25, 0.25, 0.5]], "relaxed_in": "r²SCAN", "starting_structure": "a calculated one from the Alexandria database"}, "ground_state": {"method": "r²SCAN", "program": "our DFT code", "energy_above_hull_meV_per_atom": 7, "magnetic_order": "antiferromagnetic"}, "run_times": {"this_property": ["Our DFT code, r²SCAN single point with Bader charges (8 atoms, 784 k-points, spin-polarised): 21 s on 16 vCPUs (AMD EPYC)."]}}